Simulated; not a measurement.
{"material": "amorphous SiO₂/largely crystalline HfO₂ with an oxide layer of 50% Al and 50% Ce, at 10.9×10¹⁴ cations/cm²", "family": "thinner and thicker dipole layers between amorphous silica and largely crystalline hafnia", "design": {"dopant": "Al", "codopant": "Ce", "share": 50, "cations": 12}, "added_cations_1e14_per_cm2": {"Al": 5.44, "Ce": 5.44}, "method": "Learned potentials made this structure. NEP89 quenched the two films, and PET-MAD relaxed them, and then, with every mass set to 25 u, melted the middle of the stack at 5000 K, held it at 3200 K for 4.5 ps, cooled it to 1400 K in 9 ps and then to 100 K, and relaxed it. r²SCAN at 500 eV (PAW, Γ point, dipole correction) then relaxed it for up to 12 steps, towards 0.12 eV/Å. Atoms tagged 0 stayed where the potentials put them, and those tagged 2 moved as one body. The undoped stacks' and crystalline oxides' values were calculated beforehand in the DFT code, with the same PAW files. A threshold shift is the vacuum step of a blank, which is the same stack with a layer of HfO₂, less this stack's. The blank's layer has as many cations as this one. What HSE06 adds to the blank is taken from a blank with eight. No cell was tested for whether bonds still join the silica to the hafnia.", "check_against_measurements": "At this dose the method failed its check. With La, Al and Y, mean shifts from the blank were 0.37 V off, where predicting no shift gives 0.29, though the three came out in the measured order. From the stack with no layer, which wasn't the check's zero, they were 0.20 V off. The measured values were interpolated or scaled from other doses, and the other elements and quantities are unchecked at this one. Measured with Al alone, in other stacks: +40 mV for each 10¹⁴/cm² (Suarez-Segovia et al., IEEE Electron Device Letters), and +0.12 V for 0.56 nm of its oxide (Zheng et al., IEEE Transactions on Electron Devices, 2022). No measured shift was compared for Ce.", "limits": "There is no silicon channel, gate metal or fixed charge, and the layer was put at the interface by hand. The potentials have no explicit long-range electrostatics. PET-MAD's energies favour large dipoles more than r²SCAN's do, so it probably exaggerates differences between layers. The slab's free faces can set its gap. The melt's height is fixed by an assumed volume for each oxide, which the added thickness mostly repeats.", "note": "This is one small glass. Its step scatters from glass to glass by 0.6 to 1.2 V, depending on the layer, so only the mean of many is a prediction. A state's shares are as the DFT code divides it among the atoms, and another division would give other shares.", "zero_of_the_shifts": "The blank only adds HfO₂ to HfO₂, which should shift nothing, yet its vacuum step lies 0.41 ± 0.05 V from that of the stack with no layer, for an unknown cause. So the zero of these shifts is unsure by about that much, and those from the blank were mostly more negative than the measured ones.", "threshold_shift_of_all_cells_V": {"mean": -0.475, "standard_error": 0.065, "cells": 122, "mean_from_the_stack_with_no_layer": -0.058}, "r2SCAN": {"vacuum_step_hafnia_less_silica_eV": -0.715, "slab_gap_eV": 1.595, "highest_filled_state_shares": {"O": 0.95, "Si": 0.0, "Hf": 0.05, "Ce": 0.0, "Al": 0.0}, "lowest_empty_state_shares": {"O": 0.03, "Si": 0.0, "Hf": 0.0, "Ce": 0.97, "Al": 0.0}, "threshold_shift_V": -0.353, "largest_force_left_eV_per_angstrom": 0.343, "dopants": {"Al": {"effective_coordination_number": 3.84, "oxygen_bond_angstrom": 1.774, "share_of_its_oxygens_on_Si": 0.33, "share_of_its_oxygens_on_Hf": 0.22}, "Ce": {"effective_coordination_number": 5.13, "oxygen_bond_angstrom": 2.239, "share_of_its_oxygens_on_Si": 0.08, "share_of_its_oxygens_on_Hf": 0.56}}, "Si_O_Si_bridges": 45, "oxygens_on_one_Si": 6, "O_O_bonds": 0}, "structure_from_the_learned_potentials": {"cell_angstrom": [10.5, 10.5, 30.0], "elements": "O O Si O Si O Si O O O O Si O Si O O Si O O O O O O Si O O O O Si O O O Si Si Si O O Si O O Si O Si O O Si Si O O Si O Si Si O Si Si O O O O O O O O O O O Si O O Si Si Hf O O Hf O Hf Hf O O O O O O Hf O Hf O O O O O Hf Hf O Hf Hf O O Hf Hf O O Hf Hf Hf O O Hf O Hf O O O O O O Hf Hf O O O Hf O Hf O O O O O O O O O O O O Hf O O O Hf Hf O O O O O O Ce O O O Al O O Ce Al Al Ce Ce O O O O O Al O Ce Al O O Al O O Ce", "tags": "111000110001001010101111110011110111101001001100010100001011100110110101222222112212222211212222122111211211212111222212121211211121111121121121111111111111111111111111111111111", "positions_angstrom": [[7.392, 2.918, 10.21], [3.456, 5.517, 9.764], [0.184, 5.452, 11.815], [10.055, 2.446, 8.892], [4.059, 4.326, 5.942], [10.076, 6.903, 7.734], [2.619, 6.588, 10.593], [8.079, 5.003, 17.344], [9.13, 8.247, 5.855], [6.52, 6.773, 7.697], [8.006, 0.011, 5.787], [4.539, 8.915, 10.631], [5.602, 4.932, 5.876], [1.937, 6.441, 5.634], [1.562, 7.314, 9.604], [5.473, 0.71, 6.524], [5.936, 5.099, 12.016], [7.048, 4.171, 7.929], [9.626, 6.691, 11.693], [9.766, 10.467, 7.64], [9.029, 0.631, 10.209], [5.85, 8.222, 10.035], [4.01, 9.731, 9.311], [3.086, 0.56, 9.343], [4.895, 3.398, 9.246], [10.289, 8.837, 10.36], [3.003, 5.303, 5.096], [2.064, 6.485, 7.259], [9.769, 1.249, 11.531], [6.977, 3.935, 12.58], [2.065, 3.349, 9.329], [6.139, 6.398, 12.916], [3.913, 1.186, 6.368], [9.006, 7.995, 10.881], [6.419, 3.954, 9.418], [4.55, 9.986, 11.896], [1.757, 5.917, 11.776], [9.46, 9.825, 6.15], [6.322, 5.253, 10.411], [7.665, 1.368, 7.982], [1.809, 9.397, 5.891], [8.182, 7.662, 9.544], [6.841, 5.403, 6.873], [6.835, 9.361, 7.9], [8.327, 8.73, 12.151], [0.55, 3.212, 9.906], [6.793, 7.977, 8.756], [0.389, 10.054, 5.366], [3.007, 0.001, 5.659], [4.522, 1.148, 11.877], [3.948, 2.685, 5.65], [3.465, 4.134, 8.972], [1.074, 7.456, 8.094], [0.328, 6.162, 5.329], [9.141, 1.09, 8.656], [9.542, 6.713, 6.207], [3.955, 1.879, 13.242], [3.537, 4.511, 7.423], [3.705, 1.516, 10.528], [6.093, 1.487, 11.885], [10.467, 4.634, 10.411], [3.166, 1.264, 7.814], [1.465, 8.93, 7.454], [0.47, 2.297, 11.237], [3.655, 7.68, 11.129], [2.218, 7.992, 5.129], [0.084, 0.07, 12.262], [7.27, 2.573, 11.801], [8.254, 5.712, 6.094], [1.704, 10.499, 10.065], [6.946, 0.243, 7.03], [0.937, 9.594, 11.219], [9.819, 8.848, 24.467], [2.816, 2.351, 22.898], [8.065, 4.755, 24.893], [8.068, 0.941, 23.378], [9.814, 2.353, 22.895], [4.566, 0.941, 23.381], [4.51, 5.157, 19.4], [8.076, 1.223, 21.22], [2.816, 7.599, 22.882], [1.067, 9.993, 24.899], [1.074, 8.964, 21.126], [8.07, 9.997, 24.899], [9.818, 5.071, 23.079], [6.318, 8.85, 24.471], [6.316, 10.326, 23.089], [1.069, 6.186, 23.361], [4.932, 9.792, 16.956], [8.099, 3.725, 20.806], [4.564, 9.996, 24.904], [9.89, 9.19, 19.237], [9.822, 7.599, 22.879], [2.818, 3.604, 24.48], [6.317, 3.607, 24.475], [8.065, 2.311, 24.85], [2.786, 2.551, 20.744], [9.816, 3.605, 24.477], [9.819, 10.325, 23.083], [6.277, 6.422, 19.19], [8.146, 10.414, 19.505], [7.995, 5.208, 19.401], [4.569, 2.309, 24.855], [4.524, 1.246, 21.167], [6.322, 7.794, 20.743], [1.068, 0.94, 23.377], [9.796, 2.574, 20.736], [1.058, 6.457, 21.252], [1.067, 7.55, 24.837], [9.789, 7.835, 20.775], [1.068, 4.749, 24.895], [1.027, 5.219, 19.655], [9.861, 1.179, 19.315], [4.575, 6.442, 21.184], [6.317, 5.072, 23.073], [8.07, 7.557, 24.832], [6.313, 2.352, 22.894], [2.819, 5.069, 23.081], [2.829, 7.835, 20.745], [8.068, 6.19, 23.359], [2.627, 1.267, 19.166], [4.569, 4.753, 24.895], [9.808, 6.388, 19.326], [2.817, 8.848, 24.469], [1.085, 1.198, 21.26], [8.269, 0.839, 15.777], [1.063, 2.306, 24.852], [0.504, 4.664, 16.297], [2.458, 4.176, 14.57], [2.596, 3.908, 19.09], [6.319, 7.602, 22.88], [2.752, 6.394, 19.3], [8.847, 2.597, 16.43], [6.892, 9.801, 15.062], [0.988, 7.076, 14.473], [8.108, 10.318, 17.414], [4.571, 7.556, 24.832], [6.529, 1.853, 15.354], [6.296, 2.547, 20.708], [2.817, 10.324, 23.086], [9.981, 3.9, 18.89], [8.017, 6.446, 21.18], [4.568, 6.188, 23.36], [1.029, 10.378, 19.681], [1.63, 8.677, 12.325], [9.938, 10.402, 14.971], [8.698, 7.681, 15.654], [2.402, 9.792, 14.748], [6.503, 9.042, 19.058], [6.29, 3.88, 19.037], [9.436, 8.243, 13.955], [8.062, 8.978, 21.004], [6.414, 1.177, 19.245], [0.999, 3.742, 21.037], [9.558, 4.03, 17.103], [8.608, 1.904, 12.439], [4.384, 4.696, 17.385], [4.531, 10.397, 19.146], [3.896, 3.719, 13.637], [1.106, 0.298, 15.217], [4.886, 0.347, 15.18], [2.537, 3.276, 16.811], [3.815, 7.4, 14.216], [4.583, 8.94, 20.829], [4.511, 3.723, 20.832], [10.482, 4.808, 13.263], [2.63, 9.18, 19.136], [1.004, 5.255, 14.646], [1.392, 1.625, 16.243], [6.148, 3.812, 16.53], [5.174, 6.381, 14.398], [4.443, 4.449, 12.149], [4.251, 2.135, 16.405], [2.333, 8.174, 13.915], [6.006, 6.76, 15.913], [5.099, 4.537, 14.714], [6.878, 8.331, 16.814]]}, "structure_after_r2SCAN": {"cell_angstrom": [10.5, 10.5, 30.0], "elements": "O O Si O Si O Si O O O O Si O Si O O Si O O O O O O Si O O O O Si O O O Si Si Si O O Si O O Si O Si O O Si Si O O Si O Si Si O Si Si O O O O O O O O O O O Si O O Si Si Hf O O Hf O Hf Hf O O O O O O Hf O Hf O O O O O Hf Hf O Hf Hf O O Hf Hf O O Hf Hf Hf O O Hf O Hf O O O O O O Hf Hf O O O Hf O Hf O O O O O O O O O O O O Hf O O O Hf Hf O O O O O O Ce O O O Al O O Ce Al Al Ce Ce O O O O O Al O Ce Al O O Al O O Ce", "tags": "111000110001001010101111110011110111101001001100010100001011100110110101222222112212222211212222122111211211212111222212121211211121111121121121111111111111111111111111111111111", "positions_angstrom": [[7.365, 2.896, 10.218], [3.368, 5.525, 9.719], [0.066, 5.437, 11.661], [10.055, 2.446, 8.892], [4.059, 4.326, 5.942], [10.076, 6.903, 7.734], [2.552, 6.572, 10.595], [7.48, 4.612, 16.888], [9.13, 8.247, 5.855], [6.52, 6.773, 7.697], [8.006, 0.011, 5.787], [4.489, 8.838, 10.596], [5.602, 4.932, 5.876], [1.937, 6.441, 5.634], [1.515, 7.352, 9.618], [5.473, 0.71, 6.524], [5.808, 5.006, 11.992], [7.048, 4.171, 7.929], [9.555, 6.706, 11.57], [9.766, 10.467, 7.64], [9.055, 0.666, 10.233], [5.849, 8.224, 10.031], [3.887, 9.6, 9.274], [3.056, 0.495, 9.286], [4.889, 3.407, 9.236], [10.199, 8.943, 10.326], [3.003, 5.303, 5.096], [2.064, 6.485, 7.259], [9.77, 1.31, 11.55], [6.865, 3.873, 12.584], [2.073, 3.312, 9.326], [5.949, 6.276, 12.96], [3.913, 1.186, 6.368], [8.962, 8.036, 10.815], [6.413, 3.948, 9.414], [4.486, 9.931, 11.844], [1.655, 5.854, 11.736], [9.46, 9.825, 6.15], [6.297, 5.235, 10.424], [7.665, 1.368, 7.982], [1.809, 9.397, 5.891], [8.193, 7.655, 9.47], [6.841, 5.403, 6.873], [6.835, 9.361, 7.9], [8.172, 8.702, 12.046], [0.55, 3.232, 9.863], [6.793, 7.977, 8.756], [0.389, 10.054, 5.366], [3.007, 0.001, 5.659], [4.488, 1.088, 11.768], [3.948, 2.685, 5.65], [3.454, 4.127, 8.969], [1.074, 7.456, 8.094], [0.328, 6.162, 5.329], [9.141, 1.09, 8.656], [9.542, 6.713, 6.207], [3.718, 1.763, 13.041], [3.537, 4.511, 7.423], [3.778, 1.451, 10.381], [6.051, 1.424, 11.879], [10.432, 4.676, 10.226], [3.166, 1.264, 7.814], [1.465, 8.93, 7.454], [0.432, 2.386, 11.246], [3.67, 7.58, 11.129], [2.218, 7.992, 5.129], [0.179, 0.159, 12.322], [7.213, 2.528, 11.8], [8.254, 5.712, 6.094], [1.657, 10.549, 10.053], [6.946, 0.243, 7.03], [0.902, 9.596, 11.165], [9.159, 8.748, 23.943], [2.155, 2.251, 22.374], [7.404, 4.655, 24.369], [7.408, 0.841, 22.854], [9.153, 2.253, 22.371], [3.906, 0.841, 22.857], [3.842, 5.036, 18.879], [7.396, 1.14, 20.713], [2.155, 7.499, 22.358], [0.407, 9.893, 24.375], [0.425, 8.865, 20.608], [7.41, 9.897, 24.375], [9.157, 4.971, 22.555], [5.658, 8.75, 23.947], [5.656, 10.226, 22.565], [0.408, 6.086, 22.837], [4.342, 9.348, 16.56], [7.481, 3.63, 20.326], [3.904, 9.896, 24.38], [9.228, 9.079, 18.742], [9.162, 7.499, 22.355], [2.157, 3.504, 23.956], [5.656, 3.507, 23.951], [7.405, 2.211, 24.326], [2.116, 2.459, 20.231], [9.155, 3.505, 23.953], [9.158, 10.225, 22.559], [5.698, 6.39, 18.649], [7.507, 10.335, 19.064], [7.377, 5.096, 18.932], [3.908, 2.209, 24.331], [3.864, 1.151, 20.593], [5.661, 7.712, 20.258], [0.407, 0.84, 22.853], [9.177, 2.483, 20.242], [0.409, 6.359, 20.71], [0.407, 7.45, 24.313], [9.144, 7.719, 20.261], [0.407, 4.649, 24.371], [0.392, 5.12, 19.124], [9.212, 1.079, 18.823], [3.938, 6.344, 20.643], [5.657, 4.972, 22.549], [7.41, 7.457, 24.308], [5.652, 2.252, 22.37], [2.159, 4.969, 22.557], [2.185, 7.748, 20.21], [7.408, 6.09, 22.835], [1.906, 1.231, 18.56], [3.908, 4.653, 24.371], [9.151, 6.268, 18.792], [2.156, 8.748, 23.945], [0.45, 1.096, 20.73], [7.752, 0.506, 15.309], [0.402, 2.206, 24.328], [0.02, 4.371, 15.988], [2.118, 3.993, 14.296], [1.947, 3.82, 18.618], [5.659, 7.502, 22.356], [2.121, 6.308, 18.751], [8.373, 2.262, 15.966], [6.399, 9.386, 14.717], [0.572, 6.839, 14.277], [7.512, 10.143, 16.997], [3.91, 7.456, 24.308], [5.982, 1.489, 14.984], [5.646, 2.458, 20.218], [2.157, 10.224, 22.562], [9.387, 3.733, 18.445], [7.372, 6.344, 20.668], [3.907, 6.088, 22.836], [0.364, 10.259, 19.162], [1.563, 8.55, 12.13], [9.411, 9.952, 14.577], [8.235, 7.298, 15.669], [1.959, 9.532, 14.489], [5.848, 9.042, 18.675], [5.66, 3.852, 18.647], [8.781, 7.768, 13.903], [7.436, 8.878, 20.541], [5.793, 1.181, 18.663], [0.366, 3.664, 20.554], [9.005, 3.719, 16.669], [8.559, 1.866, 12.458], [3.767, 4.227, 16.958], [3.879, 10.335, 18.582], [3.58, 3.57, 13.398], [0.555, 0.048, 14.347], [4.339, -0.055, 14.825], [1.978, 2.806, 16.477], [3.43, 7.124, 14.034], [3.913, 8.854, 20.301], [3.839, 3.637, 20.331], [10.18, 4.657, 12.995], [1.985, 9.116, 18.622], [0.651, 5.018, 14.428], [0.896, 1.471, 15.261], [5.653, 3.341, 16.295], [4.777, 6.119, 14.301], [4.31, 4.35, 11.998], [3.736, 1.547, 16.271], [1.94, 7.889, 13.768], [5.449, 6.447, 15.861], [4.77, 4.276, 14.512], [6.302, 8.076, 16.632]]}, "run_times": ["melt and quench of 2 cells with the learned potential PET-MAD, 64 runs (177 atoms): 2,208 to 4,843 s each on 4 vCPUs (AMD EPYC, Intel Xeon).", "r²SCAN relaxation, 127 runs (177 atoms): 506 to 12,526 s each on 16 vCPUs (AMD EPYC, Intel Xeon).", "HSE06 single point, 4 runs (177 atoms): 598 to 713 s each on 16 vCPUs (AMD EPYC).", "r²SCAN relaxation, with no result as it passed its time limit: 21,604 s on 16 vCPUs (AMD EPYC)."]}